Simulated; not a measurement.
{"formula": "CaAuIn2", "space_group": "Cmcm", "property": "plasma frequency and Fermi velocity", "method": {"name": "r²SCAN", "program": "The DFT code and BoltzTraP2 26.3.1", "known_error": "In our tests on 28 metals, its plasma frequencies missed the measured ones by 13% in the median and were mostly too high, most of all in the magnets Fe and FeSn, at 1.7 and 2.6 times the measured."}, "notes": ["BoltzTraP2 interpolated the bands from 1326 irreducible k-points. The sums over the Fermi surface are at 300 K, without spin–orbit coupling. The plasma frequency is Drude's, unscreened. All electrons are taken to have one mean free path λ, which isn't calculated. Correlations that make electrons heavier are left out."], "caution": "Some of these results are doubtful; see the notes after them.", "structure": {"cell": {"a": 4.581, "b": 10.868, "c": 7.596}, "sites": [["Ca", "4c", 0, 0.0749, 0.25], ["Au", "4c", 0, 0.7891, 0.25], ["In", "8f", 0, 0.3646, 0.0507]], "relaxed_in": "r²SCAN", "starting_structure": "a measured one from the Crystallography Open Database"}, "values": {"plasma_frequency_eV": 4.53, "rms_fermi_velocity_1e5_m_per_s": 8.1, "resistivity_times_mean_free_path_1e-16_ohm_m2": 20.8, "lowest_plasma_frequency_eV": 4.11, "highest_plasma_frequency_eV": 5.04, "resistivity_times_mean_free_path_along_best_axis_1e-16_ohm_m2": 17.0, "resistivity_times_mean_free_path_along_worst_axis_1e-16_ohm_m2": 24.0}, "ground_state": {"method": "r²SCAN", "program": "dft", "energy_above_hull_meV_per_atom": 0, "magnetic_order": "none"}, "notes_on_the_results": {"notes": ["The plasma frequency is 5.04 eV along a, 4.39 along c and 4.11 along b, with a root mean square of 4.53.", "The resistivity times λ is 17.0 × 10⁻¹⁶ Ω m² along a, 23.0 along c and 24.0 along b, with a harmonic mean of 20.8.", "These figures aren't quite converged: between the two densest k-meshes that were used, the lowest, the middle and the highest plasma frequency differ by 0.00, 0.24 and 0.01 eV, and their root mean square by 2%.", "A check of the slopes at some points suggests that the interpolation makes the plasma frequency about 3% too low."]}, "run_times": {"this_property": ["r²SCAN single point with band energies (8 atoms, 240 k-points, bands at 78 k-points): 11 s on 4 vCPUs (AMD EPYC).", "r²SCAN single point with band energies, 6 runs (8 atoms, 240 k-points): from 9 s (bands at 320 k-points) to 38 s (bands at 1,326 k-points) on 16 vCPUs, summing to 2.0 min.", "BoltzTraP2, band interpolation and Boltzmann transport, 4 runs (8 atoms, 5 bands): from 11 s (78 irreducible k-points) to 13 s (1,326 irreducible k-points) on 4 vCPUs (AMD EPYC), summing to 47 s.", "Together these used 36 vCPU-minutes."]}}